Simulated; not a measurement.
{"formula": "MgMnO4", "space_group": "C222_1", "property": "Bader charges", "method": {"name": "r²SCAN+U (U = 1.7 eV on Mn), with Bader's analysis of the density", "program": "our DFT code", "known_error": "In our tests on over 100 crystals, our DFT code's and VASP's mean charges of an element differed by 0.01 e in the median, and by about 0.3 e at most, in perchlorates, where our DFT code's match a calculation with all the electrons."}, "notes": ["Sites are numbered by element in the order of the structure's list, and are given only where an element's atoms differ by 0.05 e or more.", "A Bader charge is not an oxidation state: in a salt it's usually smaller, and in an alloy it also counts how the atoms share the space.", "Our own script averages the atoms' charges, and gives any maximum of the density on a bond between two like atoms of a non-metal or metalloid to those atoms.", "Electrons between the atoms, as in an electride, count as an atom's unless the density has a maximum there.", "The remaining notes are on the crystal's structure and ground state.", "r²SCAN+U can choose the wrong magnetic order, or give one to a crystal that really has none.", "With a U, an order of the d orbitals can distort a crystal far more than it really does."], "caution": "The crystal's structure or ground state is in some doubt; see the notes after the results.", "values": {"mean_charges_e": {"Mg": 1.78, "Mn": 2.06, "O": -0.96}, "charges_of_unlike_sites_e": {"O1": -0.84, "O2": -1.07}, "mean_basin_volumes_Å3": {"Mg": 4.7, "Mn": 7.3, "O": 14.9}}, "structure": {"cell": {"a": 5.45, "b": 8.261, "c": 6.351}, "sites": [["Mg", "4a", 0.0038, 0, 0], ["Mn", "4b", 0, 0.36, 0.25], ["O", "8c", 0.0004, 0.2482, 0.4577], ["O", "8c", 0.2466, 0.0255, 0.7481]], "relaxed_in": "r²SCAN+U (U = 1.7 eV on Mn)", "starting_structure": "a calculated one, made by putting other elements into a structure from the Materials Project or the Crystallography Open Database and relaxing it with the learned potential PET-OMat"}, "ground_state": {"method": "r²SCAN+U", "program": "our DFT code", "energy_above_hull_meV_per_atom": 256, "magnetic_order": "ferromagnetic"}, "notes_on_the_results": {"notes": ["The remaining notes are on the crystal's structure and ground state.", "The crystal's structure is within 0.1 Å of space group Cmcm.", "The crystal's relaxation began in space group Cmcm with 12 atoms in the primitive cell, and didn't keep that symmetry.", "The gap depends on the magnetic order: on the k-points of the final runs in r²SCAN+U, an order with opposed spins at +14.9 meV per Mn has a gap of about 0.4 eV, where the given order has none.", "The crystal comes out as a metal with its U, which suits insulators: a U favours moments, and an order of charges or orbitals that would open a gap can be missed."]}, "run_times": {"this_property": ["Our DFT code, r²SCAN+U single point with Bader charges (12 atoms, 720 k-points, spin-polarised): 55 s on 16 vCPUs (AMD EPYC)."]}}